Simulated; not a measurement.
{"formula": "Zn3Te2Se", "space_group": "Cc", "property": "dielectric response", "method": {"name": "r²SCAN perturbation theory for the field, and r²SCAN+rVV10 finite displacements for the vibrations, at 0 K", "program": "dft", "known_error": "In our tests against measurements, in r²SCAN, electronic permittivities of main-group and closed-shell compounds were typically 4% too high (65 crystals), and static ones under 20 were 4% off (85, mostly measured at room temperature)."}, "notes": ["The indices and the reflectance, at normal incidence, hold well below the gap and above the vibrations, and the polarisability is by Clausius and Mossotti's relation. A single permittivity is a mean over directions, and the single index and the reflectance follow from the mean electronic permittivity. The principal indices are listed lowest first, and the birefringence is their spread.", "Tensors have x along a and y in the plane of a and b, and a Born tensor is that of the atom at its site's listed position, with a row for each direction of the field. An element's sites are numbered in the structure's order.", "The listed frequencies are harmonic, at Γ and transverse, with each degenerate set given once. Stability away from Γ wasn't calculated.", "The static permittivity is for a cell that keeps its shape, so it leaves out any part from a piezoelectric strain.", "The values leave out spin–orbit coupling.", "The remaining notes are on the crystal's structure and ground state.", "The gap in r²SCAN+rVV10 is typically 20 to 30% too narrow, by our tests.", "With spin–orbit coupling a gap in r²SCAN+rVV10 is usually too narrow, so it needn't be nearer the real one than the gap without."], "structure": {"cell": {"a": 7.269, "b": 12.589, "c": 7.265, "beta": 109.43}, "sites": [["Zn", "4a", 0, 0.0751, 0], ["Zn", "4a", 0.0044, 0.2396, 0.5187], ["Zn", "4a", 0.0268, 0.4165, 0.0199], ["Te", "4a", 0.3847, 0.0846, 0.1374], ["Te", "4a", 0.3854, 0.253, 0.6371], ["Se", "4a", 0.3853, 0.42, 0.1382]], "relaxed_in": "r²SCAN+rVV10", "starting_structure": "a calculated one from the Alexandria database"}, "values": {"static_permittivity": 10.1, "electronic_permittivity": 7.43, "ionic_permittivity": 2.72, "refractive_index": 2.73, "principal_refractive_indices": [2.723, 2.724, 2.729], "birefringence": 0.006, "reflectance_below_the_gap": 0.215, "electronic_polarisability_Å3_per_formula_unit": 25.5, "static_permittivity_tensor": [[10.2, 0, 0], [0, 10.1, 0], [0, 0, 10.2]], "electronic_permittivity_tensor": [[7.43, 0, -0.02], [0, 7.42, 0], [-0.02, 0, 7.43]], "born_charges_e": [{"site": "Zn1", "mean": 2.09, "tensor": [[2.08, 0.01, 0.02], [0.01, 2.08, -0.03], [-0.01, 0.03, 2.1]]}, {"site": "Zn2", "mean": 2.0, "tensor": [[2.0, 0.03, -0.01], [0, 2.01, -0.04], [-0.01, 0.02, 1.99]]}, {"site": "Zn3", "mean": 2.0, "tensor": [[2.01, 0.02, 0.01], [-0.02, 2.01, -0.01], [0.04, 0.02, 1.99]]}, {"site": "Te1", "mean": -1.87, "tensor": [[-1.82, -0.02, -0.07], [0.01, -1.92, 0.02], [-0.08, -0.01, -1.88]]}, {"site": "Te2", "mean": -1.88, "tensor": [[-1.9, -0.05, 0.03], [-0.02, -1.86, 0.03], [0.03, -0.05, -1.88]]}, {"site": "Se", "mean": -2.34, "tensor": [[-2.37, -0.02, 0.03], [-0.02, -2.32, 0.05], [0.04, -0.03, -2.32]]}], "infrared_active_frequencies_cm-1": [46, 46, 57, 60, 66, 67, 81, 81, 84, 86, 140, 141, 142, 145, 153, 167, 169, 175, 176, 181, 182, 182, 183, 184, 187, 187, 189, 194, 199, 207, 207, 211, 211], "permittivity_that_each_adds": [0.0, 0.0, 0.0, 0.0, 0.0, 0.0, 0.01, 0.0, 0.0, 0.0, 0.0, 0.0, 0.0, 0.0, 0.0, 0.05, 0.0, 0.11, 0.0, 0.32, 0.02, 0.19, 0.47, 0.33, 0.08, 0.11, 0.0, 0.07, 0.37, 0.01, 0.33, 0.02, 0.19], "other_optical_frequencies_cm-1": [], "highest_polar_longitudinal_frequency_cm-1": 229}, "ground_state": {"method": "r²SCAN+rVV10", "program": "dft", "energy_above_hull_meV_per_atom": 13, "magnetic_order": "none"}, "notes_on_the_results": {"notes": ["Of the 2.72 that the ions add to the mean permittivity, 0.47 comes from the vibration at 183 cm⁻¹ (kinetic energy 66% Zn and 33% Te), 0.37 from that at 199 cm⁻¹ (49% Se and 48% Zn) and 0.33 from that at 184 cm⁻¹ (62% Zn and 38% Te). The lowest vibration that adds 0.1 or more is at 175 cm⁻¹ (77% Zn and 23% Te), and adds 0.11. The polar vibrations' mean frequency, weighted by what each adds and taken over inverse squares, is 190 cm⁻¹.", "The lowest optical vibration's kinetic energy is 47% Te, 41% Zn and 11% Se, and the highest one's 53% Se and 41% Zn."]}, "run_times": {"this_property": ["r²SCAN+rVV10 finite-difference Γ-point phonons with their ground state (12 atoms, 60 k-points): 6.8 min on 4 vCPUs (AMD EPYC 9R45).", "r²SCAN DFPT permittivity and Born charges with their ground state (12 atoms, 60 k-points, 5×5×5 k-mesh for the density and further k-points of its own for the field's response): 9.6 min on 4 vCPUs (Intel Xeon).", "Together these used 66 vCPU-minutes."]}}